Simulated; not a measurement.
{"formula": "Li5Br4Cl", "space_group": "P3m1", "property": "orbital make-up of the electronic states", "method": {"name": "r²SCAN, with Löwdin's projections of the states", "program": "our DFT code", "known_error": "In our tests on 61 crystals, our DFT code and VASP agreed within 0.05 eV on a centre and 1 point on a share nine times in ten, but another choice of orbitals often changes a share by 10 to 60% of itself, and typically moves a centre by 0.1 eV, or by 0.3 for an early metal's d and 0.7 for a metal's p."}, "notes": ["Our DFT code projects the states on free atoms' orbitals, made orthogonal by Löwdin's method, and our own script averages over energy, so counts and shares are approximate.", "A shell's centre is the mean energy of the middle 80% of its filled states, over all its element's atoms, and its marks are the means around their 10% and 90% points. Its count includes its share of the bonds, so a formally empty shell has one too.", "Energies are from the valence-band top, and states are counted down to −17 eV. A shell may have gaps between its marks, so its centre is a mean and needn't be a level. Weight in a distant band can pull a mark far out, and the centre too.", "The shares of the highest filled and the lowest empty state are means over any states that are degenerate with them. Those within 0.3 eV can differ, since a flatter band nearby can outweigh that state.", "These states are calculated without spin–orbit coupling, which would split Br 4p.", "The remaining notes are on the crystal's structure and ground state.", "The gap of a halide in r²SCAN is typically 25 to 35% too narrow, by our tests."], "caution": "Some of these results are doubtful; see the notes after them.", "values": {"filled_shells": {"Br 4p": {"electrons_per_atom": 5.8, "centre_eV": -1.02, "lower_mark_eV": -1.9, "upper_mark_eV": -0.4}, "Cl 3p": {"electrons_per_atom": 5.8, "centre_eV": -1.69, "lower_mark_eV": -2.3, "upper_mark_eV": -0.9}}, "shares_within_0.3_eV_of_the_valence_band_top_percent": {"Br 4p": 97, "Cl 3p": 2, "the rest": 1}, "shares_within_0.3_eV_of_the_conduction_band_bottom_percent": {"Br 4p": 2, "the rest": 98}, "shares_of_the_highest_filled_state_percent": {"Br 4p": 99}, "shares_of_the_lowest_empty_state_percent": {"the rest": 100}}, "structure": {"cell": {"a": 4.107, "c": 32.993}, "sites": [["Li", "1a", 0, 0, 0], ["Li", "1a", 0, 0, 0.1928], ["Li", "1a", 0, 0, 0.3854], ["Li", "1a", 0, 0, 0.5902], ["Li", "1a", 0, 0, 0.795], ["Li", "1b", "1/3", "2/3", 0.0901], ["Li", "1b", "1/3", "2/3", 0.2829], ["Li", "1b", "1/3", "2/3", 0.4878], ["Li", "1b", "1/3", "2/3", 0.6926], ["Li", "1b", "1/3", "2/3", 0.8974], ["Br", "1a", 0, 0, 0.1156], ["Br", "1a", 0, 0, 0.3084], ["Br", "1a", 0, 0, 0.5132], ["Br", "1a", 0, 0, 0.718], ["Br", "1a", 0, 0, 0.9228], ["Br", "1b", "1/3", "2/3", 0.4108], ["Br", "1b", "1/3", "2/3", 0.6156], ["Br", "1b", "1/3", "2/3", 0.8204], ["Cl", "1b", "1/3", "2/3", 0.0189], ["Cl", "1b", "1/3", "2/3", 0.2117]], "relaxed_in": "r²SCAN", "starting_structure": "a calculated one from the Alexandria database"}, "ground_state": {"method": "r²SCAN", "program": "our DFT code", "energy_above_hull_meV_per_atom": 5, "magnetic_order": "none"}, "notes_on_the_results": {"notes": ["The rest of the states lies in shells that aren't named, such as most elements' outer s, or in no orbital, as between the atoms. At the conduction-band bottom it is so large that the named shells are a poor description. Most metals' empty p shells aren't projected on, so their neighbours' counts and shares take in part of that weight."]}, "run_times": {"this_property": ["Our DFT code, r²SCAN single point with density of states (20 atoms, 147 k-points, 768-point k-mesh for the density of states): 61 s on 16 vCPUs (Intel Xeon)."]}}